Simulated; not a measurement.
{"material": "amorphous Si₄₆Ag₁₃Ge₁₀Te₃₁", "family": "selector and phase-change alloys", "design": {"base": "Si", "second": "Ag", "second_percent": 13, "third": "Ge", "third_percent": 10, "fourth": "Te", "fourth_percent": 31}, "nominal_atomic_percent": {"Ag": 13.0, "Ge": 10.0, "Si": 46.0, "Te": 31.0}, "method": "One cell of this glass, which learned potentials quenched from the melt and DFT then relaxed. One cell's values scatter about the glass's. The melts were cooled under a load, which was chosen to bring six trial glasses near their measured densities. So fast a quench leaves more disorder than a real glass has, and the composition may really crystallise or unmix. VASP then calculated the cells in r²SCAN+rVV10 at one k-point, without spin. A cell counts as relaxed if no force is over 0.15 eV/Å. A learned potential proposes how the ions follow a strain or a field, and directions in which it slides are pinned. That can leave one cell's modulus a fifth too high. The moduli are Voigt's averages, an upper bound. Neighbours are counted within 0.4 Å of the sum of their covalent radii but not across four-membered rings, and their means are over the atoms. The mean bond length averages each kind of bond's median. The formation energy is from the elements' crystals and molecules, whose runs had their own cutoff and k-meshes, with no correction. The electrons' responses are plain r²SCAN's. The spectrum is of independent electrons on a finer mesh, with the empty bands raised by HSE06's shift. Tauc's line is fitted where α is 100,000 to 400,000 per cm. The index is at 1550 nm, from that spectrum alone. The index leaves out the defects' absorption, below the Tauc gap or under 0.25 eV in r²SCAN. A nearly gapless cell's index can be a fifth from the others'.", "check_against_measurements": {"summary": "Against measurements on chalcogenide films and glasses, this method's mean error, and its root-mean-square error in a change, were: density 3% low and 4% (32 cases, and 1 with no value); Young's modulus 14% low and 20% (32 cases); index 7% high and 11% (18 cases); dielectric constant κ 4% high and 24% (8 cases, and 2 with no value); Tauc gap 22% low and 29% (27 cases). Over amorphous materials of all sorts, they were 1% high and 2% for 50 bond lengths, and 1% high and 13% for 53 coordination numbers. Between like materials the Tauc gap did no better than predicting no change. There were too few cases to judge dielectric constant κ. No formation energy or thermal conductivity was compared.", "properties": {"density": {"bar": "met", "least_change_taken_as_resolved": "10%"}, "Young's modulus": {"bar": "missed, with an error in a change of 20%, against a bar of 13% and 44% for predicting no change", "least_change_taken_as_resolved": "22%"}, "refractive index": {"bar": "missed, with an error in a change of 11%, against a bar of 3.5% and 22% for predicting no change", "least_change_taken_as_resolved": "13%"}, "mean bond length": {"bar": "missed, with an error in a change of 2.7% among films, against a bar of 2% and 22% for predicting no change", "least_change_taken_as_resolved": "4%"}, "mean coordination number": {"bar": "missed, with an error in a change of 13% (15% among films), against a bar of 10% and 69% for predicting no change", "least_change_taken_as_resolved": "17%"}}, "failed": {"Tauc gap, between like materials": "an error in a change of 29%, against a bar of 9% and 24% for predicting no change"}}, "atoms_in_the_cell": {"Ag": 12, "Ge": 10, "Si": 45, "Te": 30}, "density_g_per_cm3": 4.901, "youngs_modulus_gpa": 55.528, "mean_coordination": 3.938, "mean_bond_length_angstrom": 2.585, "formation_energy_ev_per_atom": 0.157, "bulk_modulus_gpa": 41.804, "shear_modulus_gpa": 21.714, "failures": [], "structure_from_the_learned_potential": {"cubic_cell_side_angstrom": 13.326, "positions_angstrom": {"Ag": [[9.641, 7.446, 7.42], [7.047, 8.003, 8.327], [3.462, 5.513, 6.715], [12.995, 5.586, 3.4], [11.045, 12.99, 6.8], [3.676, 2.692, 7.535], [11.426, 7.138, 5.197], [8.101, 12.063, 12.555], [12.803, 3.076, 8.235], [3.593, 11.96, 5.082], [7.639, 0.738, 1.048], [5.852, 1.924, 2.91]], "Ge": [[6.244, 9.645, 0.928], [4.471, 0.285, 6.895], [5.992, 3.382, 8.664], [10.016, 4.712, 10.684], [2.779, 8.244, 10.1], [0.007, 11.698, 3.888], [8.527, 2.815, 2.294], [6.088, 9.128, 3.327], [13.251, 12.762, 8.21], [7.536, 1.969, 10.021]], "Si": [[1.342, 1.836, 2.76], [2.903, 3.655, 2.3], [6.168, 11.347, 4.308], [13.141, 8.638, 0.601], [4.33, 3.692, 12.035], [10.899, 0.836, 11.004], [8.537, 9.664, 7.073], [1.647, 6.48, 11.324], [0.15, 1.943, 4.792], [11.675, 5.134, 12.379], [8.266, 4.56, 5.22], [1.151, 5.033, 1.573], [7.917, 5.716, 11.479], [7.365, 12.924, 10.15], [3.04, 10.393, 12.956], [13.283, 10.749, 1.6], [2.233, 10.915, 1.805], [6.077, 12.059, 0.854], [8.196, 8.528, 0.147], [11.059, 10.626, 11.893], [0.214, 3.854, 13.074], [3.774, 11.993, 8.64], [6.659, 10.958, 6.575], [1.319, 10.341, 11.348], [8.179, 6.148, 0.473], [9.428, 9.976, 4.953], [2.044, 4.206, 11.537], [5.099, 12.931, 2.855], [10.801, 3.807, 2.493], [12.626, 2.432, 1.414], [12.704, 8.99, 11.636], [5.038, 12.647, 10.514], [12.565, 3.884, 5.829], [1.56, 11.177, 9.123], [5.802, 4.906, 10.581], [12.661, 6.781, 11.04], [9.797, 2.51, 9.852], [2.728, 13.147, 2.386], [4.882, 3.396, 0.988], [4.338, 12.258, 12.671], [10.66, 4.801, 4.692], [10.418, 5.549, 0.951], [9.731, 12.115, 10.562], [6.335, 5.296, 3.974], [6.821, 4.632, 1.786]], "Te": [[4.641, 7.188, 4.273], [1.148, 8.898, 8.042], [2.818, 0.815, 0.037], [8.572, 12.013, 3.697], [10.365, 2.262, 7.44], [4.845, 8.801, 12.228], [11.494, 6.043, 8.903], [0.756, 5.938, 5.907], [2.0, 7.249, 0.552], [4.616, 9.882, 7.51], [7.545, 2.881, 12.441], [1.599, 0.706, 6.501], [10.385, 10.877, 8.41], [8.453, 8.308, 10.928], [9.883, 10.373, 0.797], [7.915, 5.166, 7.627], [4.713, 6.677, 8.984], [8.406, 7.966, 3.754], [4.243, 3.716, 4.582], [7.217, 13.209, 7.533], [7.93, 2.108, 4.845], [1.76, 4.343, 8.98], [11.492, 7.535, 2.122], [2.387, 9.714, 4.003], [11.462, 0.52, 4.176], [10.754, 0.924, 0.265], [13.311, 1.167, 10.277], [13.124, 12.077, 12.713], [4.036, 1.673, 10.326], [11.914, 9.848, 5.316]]}}, "structure_relaxed_by_dft": {"cubic_cell_side_angstrom": 13.407, "positions_angstrom": {"Ag": [[9.82, 7.425, 7.181], [7.393, 7.887, 8.538], [3.562, 5.484, 6.903], [13.068, 5.478, 3.241], [11.155, 13.039, 6.823], [3.716, 2.629, 7.674], [11.63, 7.16, 5.059], [8.11, 12.163, 12.709], [12.899, 3.128, 8.226], [3.6, 11.702, 5.123], [7.559, 0.579, 1.296], [5.803, 1.934, 3.03]], "Ge": [[6.211, 9.631, 1.007], [4.487, 0.097, 6.89], [6.01, 3.471, 8.66], [10.109, 4.762, 10.691], [2.786, 8.375, 10.202], [13.403, 11.694, 3.898], [8.534, 2.792, 2.233], [6.103, 9.132, 3.438], [13.346, 12.934, 8.22], [7.552, 2.013, 10.006]], "Si": [[1.366, 1.884, 2.734], [2.972, 3.701, 2.227], [6.221, 11.403, 4.362], [13.182, 8.72, 0.586], [4.352, 3.775, 12.124], [10.979, 0.89, 11.044], [8.552, 9.652, 7.217], [1.656, 6.585, 11.402], [0.224, 2.002, 4.793], [11.774, 5.215, 12.409], [8.318, 4.587, 5.21], [1.224, 5.058, 1.485], [7.912, 5.371, 11.668], [7.418, 13.042, 10.291], [2.977, 10.486, 13.001], [13.26, 10.853, 1.55], [2.152, 10.999, 1.771], [6.016, 12.051, 0.933], [8.227, 8.591, 0.216], [10.762, 10.442, 11.897], [0.243, 3.898, 13.091], [3.773, 12.064, 8.8], [6.701, 10.992, 6.64], [1.231, 10.483, 11.41], [8.235, 6.21, 0.483], [9.458, 9.952, 5.047], [2.06, 4.29, 11.564], [5.099, 13.026, 2.975], [10.85, 3.805, 2.475], [12.694, 2.495, 1.384], [12.727, 9.116, 11.707], [5.085, 12.727, 10.641], [12.668, 3.943, 5.809], [1.519, 11.297, 9.195], [5.769, 5.018, 10.608], [12.737, 6.9, 11.109], [9.85, 2.532, 9.864], [2.729, 13.23, 2.402], [4.981, 3.382, 0.998], [4.316, 12.324, 12.778], [10.728, 4.872, 4.702], [10.502, 5.583, 0.93], [9.802, 12.233, 10.64], [6.343, 5.247, 4.002], [6.87, 4.685, 1.781]], "Te": [[4.716, 7.161, 4.467], [1.154, 9.017, 8.084], [2.885, 0.858, 0.066], [8.648, 12.088, 3.864], [10.5, 2.246, 7.462], [4.841, 8.926, 12.268], [11.573, 6.143, 8.948], [0.858, 5.915, 5.737], [2.016, 7.315, 0.549], [4.468, 10.043, 7.401], [7.638, 2.905, 12.468], [1.696, 0.835, 6.595], [10.415, 10.949, 8.469], [8.787, 8.707, 11.125], [9.87, 10.493, 0.889], [7.998, 5.175, 7.653], [4.831, 6.91, 9.068], [8.454, 7.941, 3.814], [4.196, 3.725, 4.599], [7.245, 13.25, 7.658], [8.021, 2.116, 4.807], [1.758, 4.429, 8.936], [11.539, 7.602, 2.086], [2.318, 9.581, 3.835], [11.673, 0.512, 4.204], [10.829, 1.009, 0.235], [0.01, 1.245, 10.313], [13.096, 12.189, 12.777], [4.055, 1.67, 10.434], [11.976, 9.862, 5.38]]}}, "run_times": ["melt and quench on the learned potential PET-MAD-S 1.6 (with VASP's single points, to correct its pressure), 6 runs (97 to 103 atoms): 2,835 to 6,716 s each on 4 vCPUs (AMD EPYC, Intel Xeon).", "r²SCAN+rVV10 relaxation in VASP, 6 runs (97 to 103 atoms): 607 to 1,175 s each on 16 vCPUs (AMD EPYC).", "a step, with no result, 4 runs: 60 to 102 s each on 16 vCPUs (AMD EPYC, Intel Xeon).", "r²SCAN+rVV10 elastic constants in VASP, 6 runs (97 to 103 atoms): 573 to 1,263 s each on 16 vCPUs (AMD EPYC, Intel Xeon).", "HSE06 levels in VASP, 4 runs (97 to 103 atoms): 115 to 189 s each on 16 vCPUs (AMD EPYC, Intel Xeon).", "r²SCAN optical spectrum in VASP, 4 runs (97 to 103 atoms): 397 to 534 s each on 16 vCPUs (AMD EPYC, Intel Xeon)."]}